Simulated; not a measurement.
{"formula": "FeOTe", "space_group": "Pmma", "property": "surface energy and work function", "of": {"face": "(0 1 0)", "terminations": ["Te, with FeO at 2.90 Å beneath it as cut", "FeO, with Te at 2.90 Å beneath it as cut"]}, "method": {"name": "r²SCAN+rVV10 on a slab", "program": "dft", "known_error": "In our r²SCAN tests on four faces of Fe and Ni, work functions were 0.25 to 1.0 eV too low, and Fe's mean surface energy matched measurement; other magnets' are untested."}, "notes": ["The slab was started in the crystal's magnetic order, and no other was tried at the face.", "The surface stress is rough: in our test on one face of a metal, it went from 0.8 to 1.9 N/m with the mesh and the thickness.", "The moments are sizes, for each element's outermost atoms, however deep those lie. Each is within a sphere whose radius is about 0.4 of its atom's shortest bond, so a change in that bond at the face changes the value by that alone.", "The cut breaks 11.6 Fe–Te (2.90 Å) bonds per nm², for the two new faces together.", "The slab's two sides differ, so its energy and stress are their means, and any pair of numbers is in the order of the terminations.", "The slab is bare and stoichiometric. A learned potential (PET-OMat) chose its cut and starting positions, from which r²SCAN+rVV10 relaxed it, with its middle held. A reconstruction may have been missed, and no other thickness was tried.", "The values leave out spin–orbit coupling.", "The remaining notes are on the crystal's structure and ground state.", "Without a U, r²SCAN+rVV10 can turn an insulating oxide or halide with moments into a metal.", "r²SCAN+rVV10 can give a metal moments that are too large, or that the real one lacks, and can choose the wrong order."], "caution": "The crystal's structure or ground state is in some doubt; see the notes after the results.", "structure": {"cell": {"a": 4.439, "b": 5.799, "c": 3.898}, "sites": [["Fe", "2e", 0.25, 0, 0.2469], ["O", "2e", 0.25, 0, 0.7474], ["Te", "2f", 0.25, 0.5, 0.2504]], "relaxed_in": "r²SCAN+rVV10", "starting_structure": "a calculated one, made by putting other elements into a structure from the Materials Project or the Crystallography Open Database and relaxing it with the learned potential PET-OMat", "slab": {"atoms": 24, "thickness_A": 11.6, "surface_cell": {"a": 4.44, "b": 7.8, "gamma": 90.0}}}, "values": {"mean_surface_energy_J_per_m2": 0.49, "work_function_eV": [4.95, 4.15], "mean_tensile_surface_stress_averaged_over_directions_N_per_m": 0.9, "outer_atoms_move_out_from_slab_middle_A": [{"Te": -0.01}, {"Fe": -0.13, "O": 0.09}], "moment_within_spheres_of_topmost_atoms_μB": [{"Fe": 3.43}, {"Fe": 3.36}], "their_moment_within_spheres_in_the_crystal_μB": [{"Fe": 3.41}, {"Fe": 3.41}]}, "ground_state": {"method": "r²SCAN+rVV10", "program": "dft", "energy_above_hull_meV_per_atom": 217, "magnetic_order": "antiferromagnetic", "kind_of_order_is_decided_in_this_method": false}, "notes_on_the_results": {"notes": ["The remaining notes are on the crystal's structure and ground state.", "The crystal's structure is within 0.1 Å of space group Cmmm.", "The crystal's relaxation began in space group P4/nmm with 6 atoms in the primitive cell, and didn't keep that symmetry.", "Another structure of this formula, one from Alexandria in space group Pm, lies 73 meV per atom below the crystal.", "Against the structure on which the magnetic orders were first compared, the lowest one's relaxation strains the crystal by up to 7.1%.", "The magnetic order is in doubt, since the runs that ranked the orders may have filled the orbitals differently."]}, "run_times": {"this_property": ["The learned potential PET-OMat, first guess at the structure, which DFT may not use (12 atoms): 11 s on 4 vCPUs (AMD EPYC).", "The learned potential PET-OMat, screening and relaxations of candidate slabs, 2 runs: 5.5 min (at most 110 atoms, 2 faces) and 8.2 min (at most 96 atoms, 9 faces) on 16 vCPUs (AMD EPYC).", "r²SCAN+rVV10 relaxation in a fixed cell (24 atoms, 45 k-points, spin-polarised, cell with vacuum, 6 steps): 62 s on 16 vCPUs (AMD EPYC).", "r²SCAN+rVV10 single point, 2 runs (spin-polarised): 40 s (12 atoms, 1,092 k-points) and 82 s (24 atoms, 91 k-points, cell with vacuum) on 16 vCPUs (AMD EPYC).", "Together these used 4.5 vCPU-hours."]}}